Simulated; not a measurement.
{"formula": "Sc4SiN3", "space_group": "P6_3/mmc", "property": "electric field gradients and quadrupole couplings", "method": {"name": "r²SCAN", "program": "dft", "known_error": "In our tests on 74 crystals, 83 quadrupole couplings of various elements lay typically 10% from the measured ones, and within 25% four times in five, though small ones can be far off."}, "notes": ["The gradients are for atoms at rest. Vzz is the tensor's principal value of largest size. A coupling is the size of eQVzz/h, for the isotope's tabulated quadrupole moment Q (Stone, IAEA, INDC(NDS)-0833, 2021). A site's number counts its element's sites in the structure's order."], "caution": "Some of these results are doubtful; see the notes after them.", "values": {"sites": {"Sc1": {"Vzz_1e21_V_per_m2": 0.43, "asymmetry": 0.0, "Vzz_axis": "along c", "isotope": "45Sc", "quadrupole_coupling_size_MHz": 2.27, "highest_NQR_line_MHz": 0.486}, "Sc2": {"Vzz_1e21_V_per_m2": 0.0}, "Si": {"Vzz_1e21_V_per_m2": -9.33, "asymmetry": 0.0}, "N1": {"Vzz_1e21_V_per_m2": 0.29, "asymmetry": 0.0, "isotope": "14N", "quadrupole_coupling_size_MHz": 0.144, "highest_NQR_line_MHz": 0.108}, "N2": {"Vzz_1e21_V_per_m2": 0.3, "asymmetry": 0.0, "isotope": "14N", "quadrupole_coupling_size_MHz": 0.151, "highest_NQR_line_MHz": 0.113}}}, "structure": {"cell": {"a": 3.2, "c": 23.791}, "sites": [["Sc", "4e", 0, 0, 0.1595], ["Sc", "4f", "1/3", "2/3", 0.0532], ["Si", "2c", "1/3", "2/3", 0.25], ["N", "2a", 0, 0, 0], ["N", "4f", "1/3", "2/3", 0.6108]], "relaxed_in": "r²SCAN", "starting_structure": "a calculated one from the Open Quantum Materials Database"}, "ground_state": {"method": "r²SCAN", "program": "dft", "energy_above_hull_meV_per_atom": 70, "magnetic_order": "none"}, "notes_on_the_results": {"notes": ["At Sc2, Vzz is under 0.005 in size, and is counted as zero.", "At Si, N1 and N2, a coarser mesh of k-points may change the gradient by up to a quarter, or by 0.04 × 10²¹ V/m² where it is small."]}, "run_times": {"this_property": ["r²SCAN single point with electric field gradients (16 atoms, 1,200 k-points): 7 s on 16 vCPUs (AMD EPYC).", "r²SCAN single point with electric field gradients (16 atoms, 675 k-points): 16 s on 4 vCPUs (AMD EPYC).", "Together these used 2.9 vCPU-minutes."]}}